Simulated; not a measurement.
{"formula": "Nb3AsTe3", "space_group": "P6_3/m", "property": "surface energy and work function", "of": {"face": "(1 1 -2 0)", "terminations": ["Te (out of NbTe2), with Nb at 1.44 Å beneath it as cut", "Te, with Nb at 0.14 Å, NbTe (out of NbTe2) at 0.78 Å and NbTe2 at 2.06 Å beneath it as cut"]}, "method": {"name": "r²SCAN on a slab", "program": "dft", "known_error": "In our r²SCAN tests, work functions were 0.2 eV too low on average and up to 0.7 (37 faces of 16 crystals), and five elements' mean surface energies within 21% of measurement; compounds' are untested."}, "notes": ["The surface stress is rough: in our test on one face of a metal, it went from 0.8 to 1.9 N/m with the mesh and the thickness.", "The cut isn't flat, but goes round some atoms.", "The cut breaks 6.1 Nb–As (2.67 Å), 6.1 Nb–Nb (3.44 Å) and 6.1 Nb–Te (2.97 Å) bonds per nm², for the two new faces together.", "The slab's two sides differ, so its energy and stress are their means, and any pair of numbers is in the order of the terminations.", "The slab is bare and stoichiometric. A learned potential (PET-OMat) chose its cut and starting positions, from which r²SCAN relaxed it, with its middle held. A reconstruction may have been missed, and no other thickness was tried.", "The values leave out spin–orbit coupling."], "values": {"mean_surface_energy_J_per_m2": 0.91, "work_function_eV": [4.71, 3.6], "mean_tensile_surface_stress_averaged_over_directions_N_per_m": 0.5, "outer_atoms_move_out_from_slab_middle_A": [{"Te": 0.02}, {"Te": 0.2}]}, "structure": {"cell": {"a": 10.495, "c": 3.581}, "sites": [["Nb", "6h", 0.5043, 0.1256, 0.25], ["As", "2c", "1/3", "2/3", 0.25], ["Te", "6h", 0.3305, 0.2788, 0.25]], "relaxed_in": "r²SCAN", "starting_structure": "a calculated one from the Materials Project", "slab": {"atoms": 28, "thickness_A": 10.5, "surface_cell": {"a": 3.58, "b": 18.18, "gamma": 90.0}}}, "ground_state": {"method": "r²SCAN", "program": "dft", "energy_above_hull_meV_per_atom": 0, "magnetic_order": "none"}, "notes_on_the_results": {"notes": ["Another cut of this face gives 0.92 J/m²."]}, "run_times": {"this_property": ["The learned potential PET-OMat, first guess at the structure, which DFT may not use (14 atoms): 9 s on 4 vCPUs (AMD EPYC).", "The learned potential PET-OMat, screening and relaxations of candidate slabs, 3 runs (at most 112 atoms): from 32 s (1 face) to 11 min (11 faces) on 16 vCPUs (AMD EPYC), summing to 13 min.", "r²SCAN relaxation in a fixed cell, 4 runs (cell with vacuum): from 44 s (42 atoms, 16 k-points, 8 steps) to 66 s (28 atoms, 22 k-points, 6 steps) on 16 vCPUs (AMD EPYC), summing to 3.5 min.", "r²SCAN single point, 6 runs: from 18 s (14 atoms, 684 k-points) to 54 s (28 atoms, 48 k-points, cell with vacuum) on 16 vCPUs (AMD EPYC), summing to 3.5 min.", "r²SCAN single point (14 atoms, 768 k-points): 24 s on 16 vCPUs (AMD EPYC).", "r²SCAN single point with band energies (42 atoms, 36 k-points, bands at 6 k-points, cell with vacuum): 39 s on 16 vCPUs (AMD EPYC).", "Together these used 5.5 vCPU-hours.", "These runs were for 4 cuts of its faces together."]}}